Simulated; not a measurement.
{"formula": "NiRu2Ir9", "space_group": "P4/mmm", "property": "magnetocrystalline anisotropy and orbital moments", "method": {"name": "r²SCAN with spin–orbit coupling, in the projected form, by second variation, summed by tetrahedra", "program": "dft", "known_error": "On 20 ferromagnetic metals in our tests, given their measured structures and orders, it had the measured easy direction for 16 and the anisotropy constant within a factor of two for 10, but another order can reverse its sign. r²SCAN has no unique form for spins that can tilt. On 60 random magnets with small cells, in the DFT code but with smearing, older PAW data and coarser k-meshes, the spin–orbit part in its multicollinear form, which we trust less, differed from the projected form's by a median of 21%, and had the other sign for 6. In the projected form, second variation came within 10% of self-consistent runs for 56 of the 58 of those that had both."}, "notes": ["With so heavy an element, second variation can be a third off a self-consistent result.", "The anisotropy is for 0 K, and includes the dipolar energy. We haven't tested the orbital moments against measurements.", "An element's sites are numbered as they come in the structure."], "caution": "The crystal's structure or ground state is in some doubt; see the notes after the results.", "structure": {"cell": {"a": 3.809, "c": 11.442}, "sites": [["Ni", "1a", 0, 0, 0], ["Ru", "2g", 0, 0, 0.3275], ["Ir", "1c", 0.5, 0.5, 0], ["Ir", "2e", 0, 0.5, 0.5], ["Ir", "2h", 0.5, 0.5, 0.3341], ["Ir", "4i", 0, 0.5, 0.166]], "relaxed_in": "r²SCAN", "starting_structure": "a calculated one from the Alexandria database"}, "values": {"anisotropy_constant_MJ_per_m3": 0.61, "anisotropy_energy_meV_per_magnetic_atom": 0.63, "easy_axis": "c", "direction_is_clear_of_the_k_point_error": true, "spin_magnetisation_T": 0.06, "orbital_moments_μB": {"spins along c": {"Ni": 0.019, "Ru": -0.002, "Ir1": 0.013, "Ir2": 0.002, "Ir4": 0.009}, "spins along a": {"Ni": 0.013, "Ru": 0.001, "Ir1": 0.017, "Ir2": 0.001, "Ir4": 0.009}}}, "ground_state": {"method": "r²SCAN", "program": "dft", "energy_above_hull_meV_per_atom": 14, "magnetic_order": "ferromagnetic", "kind_of_order_is_decided_in_this_method": false}, "notes_on_the_results": {"notes": ["Spin–orbit coupling is added to the collinear state by second variation. In r²SCAN the spin moments within atomic spheres are Ni 0.53, Ru −0.06, Ir1 0.21, Ir4 0.06 μB.", "The easy axis is c. Spins at right angles to it, along a, cost 0.63 meV per magnetic atom more, so K = 0.61 MJ/m³, to within about 0.08 from the k-points and how they are summed.", "In meV per magnetic atom, the energy along a less that along c is made of +0.53 from spin–orbit coupling in second variation with smearing, +0.10 from removing the smearing and +0.00 from the dipolar fields between the atoms (without a sample's shape). Half the change in each element's spin–orbit energy is Ni −0.08, Ru −0.06, Ir +0.48. That splits what two elements cause together equally between them, and would add up to the first part if second order were exact. Here the shares add up to +0.35, which is far from it, so they are at best a rough guide to which element causes the anisotropy.", "Orbital moments are means over a site's atoms, projected on orthogonalised (Löwdin) atomic orbitals, in second variation, and positive where parallel to the atom's spin.", "The anisotropy field 2|K|/M would be 26.5 T and the hardness 15.18, but no field, magnetic hardness or energy product is given as a value where μ₀M is under 0.2 T.", "The dipolar part is summed over the spin density of the run without spin–orbit coupling. It leaves out each atom's field on itself, taking an atom to be all the points that lie nearest to it.", "In its projected form, r²SCAN sees the spin density only along the direction that is being tested, so a tilt of the spins away from that direction has no exchange field.", "The finest k-mesh has 7,776 points. The directions' energies are summed on it by tetrahedra, which have no smearing but converge more slowly with the k-mesh. The density, the spin and orbital moments and the elements' shares have a Gaussian smearing of 0.1 eV. The PAW data and the cutoff, of 627 eV, are the defaults of the DFT code.", "The remaining notes are on the crystal's structure and ground state.", "The magnetic order is undecided, since the lowest states are too close to rank with confidence. DFT often gives a metal weak moments that the real one lacks, so this one's may not be real."]}, "run_times": {"this_property": ["r²SCAN single point (12 atoms, 288 k-points, spin-polarised): 94 s on 8 vCPUs (Intel Xeon).", "NumPy and SciPy, dipolar sum over the spin density: 8 s on 8 vCPUs (Intel Xeon).", "r²SCAN single point with force-theorem magnetic anisotropy, continued from the converged state, 2 runs (12 atoms, 288 k-points, spin-polarised): 11 min (2,304-point k-mesh for the non-self-consistent bands) and 19 min (7,776-point k-mesh for the non-self-consistent bands) on 8 vCPUs (Intel Xeon).", "Together these used 4.3 vCPU-hours."]}}